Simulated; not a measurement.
{"formula": "Ca2CoReO6", "space_group": "P2_1/c", "property": "band gap and magnetic moments under pressure", "method": {"name": "r²SCAN+U (U = 2.3 eV on Co), from cells of slightly less and more volume with the shape and atoms relaxed, at 0 K", "program": "dft", "known_error": "In our tests of r²SCAN on nine mostly stiff crystals without moments, the gap's dE/d ln V was on average 1.0 eV from the measured one and its dE/dP 7 meV per GPa, though a soft crystal's error per GPa can be many times that, and those tests say nothing of a magnet's slopes."}, "notes": ["The slopes leave out spin–orbit coupling, which can change them.", "The remaining notes are on the crystal's structure and ground state.", "The magnetic orders were compared without spin–orbit coupling, which is strong on Re, and can change which is lowest.", "r²SCAN+U can choose the wrong magnetic order, or give one to a crystal that really has none."], "caution": "Some of these results are doubtful; see the notes after them.", "structure": {"cell": {"a": 5.348, "b": 5.614, "c": 9.379, "beta": 124.89}, "sites": [["Ca", "4e", 0.2372, 0.0585, 0.7494], ["Co", "2a", 0, 0, 0], ["Re", "2d", 0.5, 0, 0.5], ["O", "4e", 0.1729, 0.1859, 0.4581], ["O", "4e", 0.2601, 0.7125, 0.4469], ["O", "4e", 0.3497, 0.0337, 0.2577]], "relaxed_in": "r²SCAN+U (U = 2.3 eV on Co)", "starting_structure": "a calculated one from the Open Quantum Materials Database"}, "values": {"gap_slope_with_pressure_meV_per_GPa": -2.3, "gap_slope_with_log_volume_eV": 0.35, "least_direct_gap_slope_with_log_volume_eV": 0.8, "log_moment_slope_with_log_volume": 0.24, "hydrostatic_bulk_modulus_GPa": 151}, "ground_state": {"method": "r²SCAN+U", "program": "dft", "energy_above_hull_meV_per_atom": 0, "band_gap_eV": 0.07, "band_gap_with_spin_orbit_eV": 0.1, "magnetic_order": "ferrimagnetic"}, "notes_on_the_results": {"notes": ["With 1% less and more volume (steps of 0.01 in ln V), and the shape and atoms relaxed, in the same magnetic order, the pressure changes by +1.55 and −1.48 GPa, which is a bulk modulus of 151 GPa. Each 1% of volume changes a by 0.37%, b by 0.31% and c by 0.35%, and the angles too.", "The r²SCAN+U gap changes by −4 meV when squeezed and by +3 meV when stretched, so dE/d ln V is 0.35 eV and dE/dP is −2.3 meV per GPa.", "The least direct gap changes by −8 meV when squeezed and by +8 meV when stretched, so its dE/d ln V is 0.80 eV and its dE/dP is −5.3 meV per GPa.", "The integral of the spin density's size, which is 0.38 μB per atom, changes by −0.25% when squeezed and by +0.23% when stretched, so d ln m/d ln V is 0.24. The net moment doesn't change.", "A slope of under 1 eV in the volume is within the method's error, so even its sign is unsure.", "The remaining notes are on the crystal's structure and ground state.", "The lowest calculated mixture of competing phases rests on the fitted energy of Co, with which that metal's compounds are usually off by 0.1 eV for each of its atoms, and seldom by over 0.3. Alloys and other metal-rich compounds of Co are left out in r²SCAN+U, and one of them might lower the mixture.", "The crystal has moments on Re, which has no U, and in our tests on such compounds so narrow a gap in r²SCAN+U was typically a seventh of HSE06's."]}, "run_times": {"this_property": ["r²SCAN+U relaxation in a fixed cell, 9 runs (20 atoms, 378 k-points, spin-polarised): from 58 s (1 step) to 2.7 min (5 steps) on 16 vCPUs (AMD EPYC), summing to 15 min.", "r²SCAN+U single point with band energies, 3 runs (20 atoms, 378 k-points, bands at 275 k-points, spin-polarised): 62 to 94 s each on 16 vCPUs, summing to 3.7 min.", "Together these used 5.1 vCPU-hours."]}}